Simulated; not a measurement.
{"formula": "Zn2GeSiP4", "space_group": "I-4", "property": "point defect", "of": {"defect": "Zn vacancy", "site": ["Zn", "2c", 0, 0.5, 0.25]}, "method": {"name": "HSE06 supercell at one k-point, with the atoms held where r²SCAN left them after a search in PBEsol, and corrected for its size", "program": "VASP 6.6.1, with our DFT code for the band gap and the permittivities, and pydefect 0.10.1 for the correction"}, "notes": ["At a charge of 0 or above, the vacancy's holes can bond the anions around it in many ways. So further starting structures brought those anions together, or moved one towards the empty site. The most promising new structures, if any, were also relaxed in r²SCAN, and count where it finds them clearly lower. A still lower one isn't ruled out.", "The remaining notes are on the crystal's structure and ground state.", "The gap in r²SCAN is typically 20 to 30% too narrow, by our tests."], "caution": "Some of these results are doubtful; see the notes after them.", "values": {"host_band_gap_eV": 1.89, "stable_charges": [2, -2], "further_charges_may_be_stable": true, "transition_levels": [{"charges": "+2/-2", "above_valence_band_eV": 0.46, "below_conduction_band_eV": 1.42}]}, "structure": {"cell": {"a": 5.413, "c": 10.595}, "sites": [["Zn", "2a", 0, 0, 0], ["Zn", "2c", 0, 0.5, 0.25], ["Ge", "2b", 0, 0, 0.5], ["Si", "2d", 0, 0.5, 0.75], ["P", "8g", 0.2395, 0.2563, 0.6277]], "relaxed_in": "r²SCAN", "starting_structure": "a calculated one from the Open Quantum Materials Database"}, "ground_state": {"method": "r²SCAN", "program": "our DFT code", "energy_above_hull_meV_per_atom": 0, "magnetic_order": "none"}, "notes_on_the_results": {"notes": ["Charges from +2 to −2 were calculated, in a supercell of 48 atoms whose images lie 10.1 Å apart. There, at one mean-value k-point, away from Γ, VASP relaxed 17 defect structures with PBEsol, and then, with r²SCAN, the best at each charge that the defect held. A relaxation stops, often at its first step in the second functional, once it is predicted to gain under 4 meV more in the first or 8 meV in the second, and that gain is counted. One that runs out of steps may have up to 50 meV left. The size correction (after Kumagai and Oba) uses a static permittivity of 11.7 to 11.9 by axis. Of two sites it is on the one that is lowest at a charge of −2, by 0.02 eV in PBEsol. Its other charges were started only there, and on another site its levels may differ.", "VASP then ran HSE06 on four of the defect's structures and on the perfect cell, with the atoms held. Those are the states that were stable in r²SCAN or might become so, and the hybrid hasn't tested any other charge. The valence-band top is the perfect cell's highest level, moved by r²SCAN's step from its k-point to the true top, and the gap of 1.9 eV is HSE06's by our DFT code.", "As the Fermi level rises through the gap, the defect's charge goes from +2 to −2. (+2/−2) lies 0.46 eV above the valence-band top and 1.42 eV below the conduction-band bottom. It takes more than one electron at once (negative U), and there the charge +1 lies 0.06 eV higher, 0 lies 0.59 eV higher and −1 lies 0.31 eV higher by a hydrogen-like estimate.", "Counting from the valence-band top, the study from r²SCAN's energies, in the same gap, has (+2/−2) at 0.44 eV.", "At a charge of −2, its 4 nearest P (at first 2.36 Å away) move about 0.15 Å inwards. At a charge of +2, one P atom nearby moves 2.4 Å, into the empty site, and then has 3 P at 2.25 to 2.30 Å.", "At a charge of +2 it has in effect become P on Zn's site beside a vacancy of P. No barrier to that change was calculated, so a plain vacancy may persist, with other levels. Only the nearest neighbours are listed, so longer bonds may be left out.", "The study in r²SCAN has these doubts, which the hybrid hasn't tested. With the Fermi level at the valence-band top, Ge on Zn's site and a distant vacancy of Ge together cost 1.3 eV less, so there this vacancy may turn into such a pair."], "on_the_method": {"known_error": "This sort of defect wasn't checked systematically, but donors' levels deeper than 0.1 eV were 0.3 eV from measured ones on average, and anion vacancies' 0.5 eV."}}, "run_times": {"this_property": ["Our DFT code, r²SCAN single point (8 atoms, 75 k-points): 7 s on 4 vCPUs (AMD EPYC).", "Our DFT code, HSE06 single point with band energies, 2 runs (8 atoms, 5×5×5 k-mesh): 62 s (bands at 1 k-point) and 91 s (bands at 3 k-points) on 16 vCPUs (AMD EPYC).", "Our DFT code, r²SCAN single point with band energies (8 atoms, 128 k-points, bands at 4 k-points): 10 s on 4 vCPUs (AMD EPYC).", "Our DFT code, r²SCAN DFPT Γ-point phonons, permittivity and Born charges with their ground state (8 atoms, 5×5×5 k-mesh, further k-points of its own for the field's response): 27 s on 16 vCPUs (AMD EPYC).", "pydefect, finite-size charge corrections, 17 runs: 2 to 3 s each on 4 vCPUs (Intel Xeon), summing to 37 s.", "Its runs, timed or not, include those on the perfect crystal, and the semilocal search for the defect's structures."]}}